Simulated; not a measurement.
{"formula": "PtCu2Au", "space_group": "Pmmm", "property": "orbital make-up of the electronic states", "method": {"name": "r²SCAN, with Löwdin's projections of the states", "program": "our DFT code", "known_error": "In our tests on 61 crystals, our DFT code and VASP agreed within 0.05 eV on a centre and 1 point on a share nine times in ten, but another choice of orbitals often changes a share by 10 to 60% of itself, and typically moves a centre by 0.1 eV, or by 0.3 for an early metal's d and 0.7 for a metal's p."}, "notes": ["Our DFT code projects the states on free atoms' orbitals, made orthogonal by Löwdin's method, and our own script averages over energy, so counts and shares are approximate.", "A shell's centre is the mean energy of the middle 80% of its filled states, over all its element's atoms, and its marks are the means around their 10% and 90% points. Its count includes its share of the bonds, so a formally empty shell has one too.", "Energies are from the Fermi level, and states are counted down to −12 eV. A shell may have gaps between its marks, so its centre is a mean and needn't be a level. Weight in a distant band can pull a mark far out, and the centre too.", "Densities of states are of both spins, and are converged to about 5%, except beside narrow peaks and in dips. Those at the Fermi level are averaged over about 0.1 eV, so beside a steep edge they take in its tail.", "These states are calculated without spin–orbit coupling, which would split Au 5d and Pt 5d."], "caution": "Some of these results are doubtful; see the notes after them.", "structure": {"cell": {"a": 2.827, "b": 3.509, "c": 5.629}, "sites": [["Pt", "1a", 0, 0, 0], ["Cu", "2t", 0.5, 0.5, 0.2393], ["Au", "1c", 0, 0, 0.5]], "relaxed_in": "r²SCAN", "starting_structure": "a calculated one from the Alexandria database"}, "values": {"filled_shells": {"Pt 5d": {"electrons_per_atom": 9.2, "centre_eV": -2.9, "lower_mark_eV": -5.4, "upper_mark_eV": -0.7}, "Cu 3d": {"electrons_per_atom": 9.8, "centre_eV": -2.35, "lower_mark_eV": -4.3, "upper_mark_eV": -1.1}, "Au 5d": {"electrons_per_atom": 9.7, "centre_eV": -4.69, "lower_mark_eV": -6.3, "upper_mark_eV": -2.0}}, "states_at_the_fermi_level_per_eV_per_atom": 0.29, "mean_states_per_eV_per_atom_in_ranges_from_the_fermi_level": {"−1.5 to 0 eV": 1.22, "−0.3 to 0 eV": 0.37, "0 to 0.3 eV": 0.26, "0 to 1.5 eV": 0.25}, "shares_at_the_fermi_level_percent": {"Pt 5d": 27, "Cu 3d": 26, "Au 5d": 5, "the rest": 42}, "states_at_the_fermi_level_per_eV_per_atom_of_its_element": {"Pt 5d": 0.31, "Cu 3d": 0.15, "Au 5d": 0.056}}, "ground_state": {"method": "r²SCAN", "program": "our DFT code", "energy_above_hull_meV_per_atom": 0, "magnetic_order": "none"}, "notes_on_the_results": {"notes": ["Within 1.5 eV of the Fermi level the density of states, per eV and atom and averaged over about 0.1 eV, is highest (2.08) at the lower end of that range. Within 1.5 eV of the Fermi level it is lowest (0.22) at +0.75 eV.", "The rest of the states lies in shells that aren't named, such as most elements' outer s, or in no orbital, as between the atoms. At the Fermi level it is so large that the named shells are a poor description. Most metals' empty p shells aren't projected on, so their neighbours' counts and shares take in part of that weight."]}, "run_times": {"this_property": ["Our DFT code, r²SCAN single point with density of states (4 atoms, 910 k-points, 5,244-point k-mesh for the density of states): 40 s on 4 vCPUs (AMD EPYC)."]}}